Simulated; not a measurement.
{"formula": "VRhSn", "space_group": "F-43m", "property": "Bader charges", "method": {"name": "r²SCAN, with Bader's analysis of the density", "program": "our DFT code", "known_error": "In our tests on over 100 crystals, our DFT code's and VASP's mean charges of an element differed by 0.01 e in the median, and by about 0.3 e at most, in perchlorates, where our DFT code's match a calculation with all the electrons."}, "notes": ["A Bader charge is not an oxidation state: in a salt it's usually smaller, and in an alloy it also counts how the atoms share the space.", "Our own script averages the atoms' charges, and gives any maximum of the density on a bond between two like atoms of a non-metal or metalloid to those atoms.", "The values leave out spin–orbit coupling.", "The remaining notes are on the crystal's structure and ground state.", "In an intermetallic compound, boride, carbide or silicide of a transition metal, the gap in r²SCAN can be too wide as well as too narrow."], "values": {"mean_charges_e": {"V": 1.16, "Rh": -1.41, "Sn": 0.25}, "mean_basin_volumes_Å3": {"V": 11.8, "Rh": 21.8, "Sn": 20.8}}, "structure": {"cell": {"a": 6.015}, "sites": [["V", "4a", 0, 0, 0], ["Rh", "4c", 0.25, 0.25, 0.25], ["Sn", "4b", 0.5, 0.5, 0.5]], "relaxed_in": "r²SCAN", "starting_structure": "a calculated one from the Open Quantum Materials Database"}, "ground_state": {"method": "r²SCAN", "program": "our DFT code", "energy_above_hull_meV_per_atom": 69, "magnetic_order": "none"}, "run_times": {"this_property": ["Our DFT code, r²SCAN single point with Bader charges (3 atoms, 9×9×9 k-mesh): 7 s on 4 vCPUs (AMD EPYC)."]}}